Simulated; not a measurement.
{"formula": "AuSn2As", "space_group": "R-3m", "property": "optical response and colour of a metal", "method": {"name": "r²SCAN", "program": "dft", "known_error": "In our tests on 21 metals, its reflectance near 633 nm missed the measured one by 4 percentage points in the median, but by 19 to 28 in copper, TiN and AuAl₂, and in an earlier test by 38 in VN."}, "notes": ["The spectrum is that of independent particles, without local fields or spin–orbit coupling. The free electrons' damping isn't calculated, but taken as 0.1 eV. The transitions between bands are smeared by 0.1 eV, and their lifetimes, which would smooth peaks and dips, are left out.", "A reflectance is a flat surface's at normal incidence, and the colour is that of its mirror reflection in daylight. They and ε are means over polarisations. The film is free-standing and has that mean ε, and the sunlight is AM1.5G. The sphere is far smaller than the wavelength, and a value for a range is a mean over photon energy.", "r²SCAN puts the filled d bands of Au too high, so any transitions from them begin too low, in a true metal by some tenths of an eV.", "The lowest plasmon is taken as the first energy at which ε₁ rises through zero with an ε₂ under 2, or under 5 if that zero is sharp. The strongest peak of energy loss can lie far higher. Over 8 eV ε₁ often grazes zero, so the plasmon can be many eV wide, and another zero could have counted. Its energy hasn't been tested against measurement."], "structure": {"cell": {"a": 3.963, "c": 20.638}, "sites": [["Au", "3a", 0, 0, 0], ["Sn", "6c", 0, 0, 0.2502], ["As", "3b", 0, 0, 0.5]], "relaxed_in": "r²SCAN", "starting_structure": "a calculated one from the Alexandria database"}, "values": {"unscreened_plasma_energy_of_free_electrons_eV": 7.37, "least_unscreened_plasma_energy_over_polarisations_eV": 7.28, "polarisation_of_plasmon_and_onset": "none, as they are those of the mean ε", "lowest_plasmon_eV": 15.56, "interband_onset_eV": null, "reflectance_percent": {"450 nm": 79, "550 nm": 78, "633 nm": 77, "650 nm": 78}, "permittivity_at_633_nm": {"ε1": -26, "ε2": 28}, "interband_ε2": {"0.5 eV": 82, "0.75 eV": 92, "1 eV": 74, "1.25 eV": 57, "1.5 eV": 37, "2 eV": 27, "3 eV": 10, "5 eV": 3.1}, "plasmonic_quality_−ε1/ε2_at_633_nm": 0.91, "colour_CIELAB": {"L*": 91, "a*": 0, "b*": -1, "C*": 1}, "sunlight_absorbed_by_an_opaque_piece_percent": 20, "daylight_through_a_10_nm_film_percent": 13, "width_of_hyperbolic_range_eV": 0.0, "absorption_of_a_small_sphere_in_water_um2_per_um3": {"400 to 700 nm": 7.5, "700 to 1350 nm": 2.1}, "mean_interband_ε2_from_800_to_2500_nm": 70}, "ground_state": {"method": "r²SCAN", "program": "dft", "energy_above_hull_meV_per_atom": 21, "magnetic_order": "none"}, "notes_on_the_results": {"notes": ["The free electrons' plasma energy is 7.37 eV (7.3 across c and 7.5 along c). With the transitions between bands, the lowest plasmon lies at 15.56 eV, where the mean ε₁ rises through zero and ε₂, with the free electrons' part, is 0.61.", "Up to 8 eV, the mean ε₂ of the transitions between bands has a local peak of 96 at 0.7 eV. It is already over 1 at 0.3 eV, the lowest energy that is looked at, so no onset is given. A clear window, in which it stays under 1 just above the plasmon, is looked for only where the plasmon lies under 5 eV.", "At 633 nm, depending on the polarisation, it reflects 76% across c and 80% along c, a contrast of 4 points.", "The absorption of a small sphere of it in water has no strong, clear peak between 0.5 and 5 eV, but rises to 169 μm² per μm³ by 5 eV. The sphere's plasmon needs ε₁ near −3.5 and a small ε₂."]}, "run_times": {"this_property": ["r²SCAN single point with independent-particle optics (4 atoms, 784 k-points, 59 bands, k·p interpolation between the k-points): 46 s on 4 vCPUs (AMD EPYC)."]}}